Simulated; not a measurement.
{"film": "amorphous In–Zn oxide (In:Zn = 1:1)", "defect": "two H in an oxygen vacancy", "series": "Pairs of H in oxygen vacancies in amorphous In–Zn oxide (In:Zn = 1:1), from site to site", "method": "Plane-wave PAW DFT in our DFT code, at the one k-point (¼, ¼, ¼) and at the film's own fixed lattice. r²SCAN found the structures, with the middle of a smooth cutoff at 330 eV in the searches and then at 540 eV. HSE06, DD-PBE0 and HISS are single points at those structures, at 510 eV. DD-PBE0 has 1/ε∞ = 0.248 of exact exchange, by the film's calculated ε∞, and HISS is a double range-separated hybrid. An even number of electrons was relaxed without spin, and then tested for a lower magnetic state in r²SCAN, but in the hybrids only at saddles with a narrow gap. \"HSE06, relaxed\" is no single point, but has each structure converged again in HSE06. At each charge DFT relaxed starting structures about the site, and for a full shell that stayed there a learned potential proposed more. The lowest form at the site was taken, which needn't be the lowest in the cell. Where hops were searched, it then settled, step by step, into any lower minimum that it reaches with its electrons kept, either over less than 0.2 eV or, if that minimum is no hop away, by a way no higher than its lowest hop. Values are for the settled form unless they say otherwise. At charge 0 only forms with both H on metals were searched, and others may lie lower. At +2, which was searched less widely, the pair is H₂, or one H on metal with a hydroxyl near it. A formation energy has the Fermi level at the conduction edge, counts O from ½O₂ and H from ½H₂ at rest, and has Kumagai and Oba's correction for a charge's images. A level (q/q′) is the Fermi level at which those charges tie. Levels are counted from the same method's conduction edge in the perfect cell, with its atoms at rest, so a negative one is in the gap and a positive one in the band. That edge is at Γ, from a 2×2×2 mesh. Electrons that spread over more than a quarter of the atoms are the band's, and give no value. Atoms' shares and charges, lengths and harmonic wavenumbers are r²SCAN's. A free energy adds the ideal gas and three modes for each atom that comes or goes, and no other change in the film's vibrations or edges. To see whether the glass itself had relaxed, each full shell's form was undone, with any missing O put back in the best of up to 25 holes. A form one hop away wasn't, and may include such a gain. It's the end of one of the lowest few hops, and others may end lower. In, Ga and Zn count as bonded to O within 2.65, 2.35 and 2.5 Å, and to H within 2.45, 2.2 and 2.25. A bond to O is broken or made if it passes that by 0.15 Å on both sides. Coordinates are in Å from the O, the vacant site, the H or the middle of two H.", "film's_making": "The film is modelled by 7 cubic, periodic and stoichiometric cells of 162 atoms, with no surface and no hydrogen of their own. A learned potential cooled each from a melt, at 10 K/ps from 1,900 to 700 K, at no pressure. 5 more of this film's cells were dropped for beginning to crystallise. r²SCAN relaxed the cells to zero pressure, though a cube keeps a shear stress of about 1 GPa, and aged them: it put a vacancy (neutral, and +2) or a proton at each O, or a hydride beside each metal atom, relaxed, undid that and relaxed again, and kept any form that was over 0.04 eV lower with no O–O or metal–metal bond. A wider search can still find lower ones. A sputtered or ALD film isn't made so, and its structure may differ.", "known_errors": "At 34 sites r²SCAN's search was repeated with twice the effort and another seed. Of their 60 forms, 49 kept their energy within 0.05 eV. Seven came out lower, by up to 0.4 eV (about 30% of r²SCAN's gap), and four higher, by up to 0.75. Forms in five compositions were relaxed again in cells eight times as large, in r²SCAN at the lower cutoff and with no new search. Some bare vacancies then gave their electrons to the band, and fell by 0.4 to 1.5 eV (30% of r²SCAN's gap or more), so the small cell can hold forms that a film wouldn't. They were all three neutral ones whose filled level lay within 0.3 eV of the conduction edge, three of 13 from there to 0.7, and seven of nine at +1 within 0.6, but none of 13 deeper forms. With electrons kept at the defect, 39 levels moved by 0.05 eV (root mean square; 4% of that gap), and 81 formation energies by 0.06, but 20 others, in which more than five atoms move over 0.5 Å, by 0.18 (15%). At the same structures, 16 r²SCAN levels differed in VASP by 0.04 eV, and 40 formation energies by 0.07 (root mean squares; 3 and 5% of the gap). From each method's conduction edge, 29 levels lay on average 0.57 eV higher in r²SCAN than in the RPA with G₀W₀'s edge, and 0.40 higher in HSE06 (19 and 14% of G₀W₀'s gap). DD-PBE0's and HISS's differed from the RPA's by 2 and 5% of it (root mean squares), though their gaps are 17% wider.", "lab_check": "We found no measured thermodynamic level or formation energy of this defect in an amorphous film, so those and their trends with composition are unchecked. HSE06's gap of amorphous InGaZnO₄ is 21% under measured ones, and DD-PBE0's and HISS's are 8 to 9% over.", "cell": {"atoms": "In36 Zn36 O90", "side_Å": 12.79, "film's_density_g/cm³": 6.32}, "site": "cell 5, site 97 (In2Zn2), an O that was chosen at random, apart from its cell's others", "that_O_in_the_perfect_film": {"its_metals_(and_how_many_O_each_has)": "Zn at 1.96 Å (4 O), In at 2.09 Å (4 O), In at 2.14 Å (6 O), Zn at 2.22 Å (5 O)", "Bader_charge_e": -1.29, "electron's_potential_energy_over_the_mean_at_O_eV": 0.11}, "cell's_gap_eV": {"r²SCAN": 0.99, "HSE06": 2.07, "DD-PBE0": 2.74, "HISS": 2.95, "HSE06, relaxed": 2.12}, "calculated_static_permittivity_in_the_correction": 14.6, "charges": [{"charge": "+2", "starting_structures": "31, of which 1 went to another place or bonding", "hydrogen_is": "one H on metal and a hydroxyl", "hydrogen": [{"nearest_O_Å": 2.733, "its_metals": "Zn at 1.70 Å (3 O), In at 2.01 Å (5 O)", "other_H_Å": 2.549, "Bader_charge_e": -0.46}, {"nearest_O_Å": 1.009, "next_O_Å": 1.62, "between_those_O_Å": 2.62, "nearest_O's_metals": "Zn at 2.00 Å (4 O), In at 2.20 Å (5 O), In at 2.22 Å (5 O)", "other_H_Å": 2.549, "Bader_charge_e": 0.59}], "from_the_chosen_site_Å": 1.52, "film's_change": {"furthest_move": "In by 0.92 Å", "move_over_0.5_Å": "1 In and 2 O", "bonds_broken": "1 In–O and 1 Zn–O", "bonds_made": "1 In–O"}, "H's_wavenumbers_cm⁻¹": [2837, 1325, 1201, 1169, 878, 701], "formation_energy_eV": {"r²SCAN": 1.89, "HSE06": 1.96, "DD-PBE0": 2.56, "HISS": 2.83, "HSE06, relaxed": 2.0}, "of_which_the_images'_correction_in_r²SCAN_eV": 0.26, "to_add_for_a_free_energy_eV": {"for its O, against 0.2 bar of O₂": {"100 °C": -0.39}, "for its H, against 0.05 bar of H₂": {"100 °C": 0.74}, "note": "Those two gases can't be in equilibrium together. In H₂, water sets a far lower potential for O, which wasn't calculated."}}, {"charge": "+1", "starting_structures": "2, of which 2 gave electrons to the conduction band", "no_form": "r²SCAN found none here, and the hybrids weren't tried."}, {"charge": "0", "starting_structures": "39", "hydrogen_is": "two H on metals", "hydrogen": [{"nearest_O_Å": 2.517, "its_metals": "In at 1.89 Å (4 O), In at 2.07 Å (6 O)", "other_H_Å": 2.34, "Bader_charge_e": -0.48}, {"nearest_O_Å": 2.634, "its_metals": "Zn at 1.62 Å (3 O), In at 2.12 Å (5 O), Zn at 2.21 Å (4 O)", "other_H_Å": 2.34, "Bader_charge_e": -0.46}], "from_the_chosen_site_Å": 0.76, "film's_change": {"furthest_move": "In by 0.72 Å", "move_over_0.5_Å": "1 In and 1 O", "bonds_broken": "1 Zn–O", "bonds_made": "1 In–O"}, "atoms_within_3.5_Å_xyz": "H 0.01 -0.57 1.02; H -0.01 0.57 -1.02; In -0.42 1.86 0.62; In 1.54 -1.61 0.63; O -2.17 0.70 1.10; Zn -0.87 0.46 -2.39; In -1.73 -1.63 1.39; O -2.07 -1.69 -0.74; O 2.83 0.01 0.53; O 0.98 1.61 2.34; O 1.26 -2.34 -1.45; O 1.42 2.69 -0.35; Zn 1.47 1.83 -2.09; O -1.69 2.69 -0.87; O 0.24 -3.06 1.31; O 2.48 0.25 -2.46", "H's_wavenumbers_cm⁻¹": [1543, 1348, 921, 858, 713, 595], "formation_energy_eV": {"r²SCAN": 3.7, "HSE06": 3.57, "DD-PBE0": 3.56, "HISS": 3.76}, "to_add_for_a_free_energy_eV": {"for its O, against 0.2 bar of O₂": {"100 °C": -0.39}, "for its H, against 0.05 bar of H₂": {"100 °C": 0.6}, "note": "Those two gases can't be in equilibrium together. In H₂, water sets a far lower potential for O, which wasn't calculated."}}], "level_(+2/0)_from_the_conduction_edge_eV": {"r²SCAN": 0.91, "HSE06": 0.8, "DD-PBE0": 0.5, "HISS": 0.47}, "stable_charge_at_the_conduction_edge,_before_any_hop": {"r²SCAN": "+2", "HSE06": "+2", "DD-PBE0": "+2", "HISS": "+2"}, "those_methods_agree_on_it": true, "formation_energy_of_this_site's_vacancy_with_no_H,_before_any_settling_elsewhere,_by_charge_eV": {"+2": {"r²SCAN": 2.25, "HSE06": 2.45, "DD-PBE0": 3.06, "HISS": 3.69, "HSE06, relaxed": 2.55}, "0": {"r²SCAN": 3.46, "HSE06": 3.22, "DD-PBE0": 3.25, "HISS": 3.76, "HSE06, relaxed": 3.22}}, "energy_of_filling_it_from_H₂,_for_each_H,_with_electrons_at_the_conduction_edge_eV": {"from charge 0 to 0": {"r²SCAN": 0.12, "HSE06": 0.17, "DD-PBE0": 0.16, "HISS": 0.0}, "from charge +2 to 0": {"r²SCAN": 0.72, "HSE06": 0.56, "DD-PBE0": 0.25, "HISS": 0.04}}, "notes": ["At charge 0, relaxing in HSE06 led to another structure, with a move of 0.6 Å, so that has no value."], "note_on_the_runs": "A run of rough relaxations has up to four, with the time of all and the steps of the longest.", "run_times": ["rough r²SCAN relaxations of a search, in our DFT code, 23 runs (162 to 163 atoms): 44 to 418 s each on 8 vCPUs (AMD EPYC).", "relaxations with a learned potential, and not DFT, 2 runs (163 atoms): 8 s each on one shared H100.", "r²SCAN relaxation and single point, in our DFT code, 2 runs (163 atoms): 230 to 274 s each on 8 vCPUs (AMD EPYC, Intel Xeon).", "single points in HSE06, DD-PBE0, HISS, with the search for lower states, in our DFT code, 3 runs (162 to 163 atoms): 35 to 39 s each on one H200.", "HSE06 relaxation and single point, in our DFT code, 3 runs (162 to 163 atoms): 20 to 26 s each on one H200.", "r²SCAN force constants by finite differences, in our DFT code, 3 runs (162 to 163 atoms): 403 to 566 s each on 8 vCPUs (AMD EPYC, Intel Xeon).", "the molecule O₂ in each method, in our DFT code (2 atoms): 44 s on one H200.", "the molecule H₂ in each method, in our DFT code (2 atoms): 56 s on one H200.", "r²SCAN relaxation and single point, in our DFT code (162 atoms): 14 s on one H200.", "single points in r²SCAN, HSE06, DD-PBE0, HISS, with the search for lower states, in our DFT code (162 atoms): 119 s on one H200.", "single points in HSE06, with the search for lower states, in our DFT code (162 atoms): 34 s on one H200."]}